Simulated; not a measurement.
{"formula": "Ba2ZrSe4", "space_group": "P2_1/m", "property": "refractive index and optical absorption", "method": {"name": "r²SCAN+rVV10 by independent particles, moved to HSE06's gap, without excitons, local fields, phonons or spin–orbit coupling", "program": "dft", "known_error": "In our tests on 54 crystals with direct gaps over 1.2 eV, it missed the refractive index measured below the gap by 3% on average, while Abbe numbers were about a quarter too high, and absorption near the edge was often only half the measured."}, "notes": ["The onsets share the error of HSE06's gap. In our tests on 150 semiconductors to which it gave 1 to 4 eV, HSE06 missed the measured gap by 0.3 eV on average, and was up to about 1 eV too narrow in ionic ones.", "Coordinates of k are in the reciprocal axes of the conventional cell.", "The remaining notes are on the crystal's structure and ground state.", "The gap in r²SCAN+rVV10 is typically 20 to 30% too narrow, by our tests."], "caution": "The crystal's structure or ground state is in some doubt; see the notes after the results.", "structure": {"cell": {"a": 7.429, "b": 7.198, "c": 9.171, "beta": 108.77}, "sites": [["Ba", "2e", 0.213, 0.25, 0.0503], ["Ba", "2e", 0.2724, 0.25, 0.5678], ["Zr", "2e", 0.7715, 0.25, 0.2004], ["Se", "2e", 0.572, 0.25, 0.376], ["Se", "2e", 0.5921, 0.25, 0.9168], ["Se", "4f", 0.0061, 0.5118, 0.2648]], "relaxed_in": "r²SCAN+rVV10", "starting_structure": "a calculated one from the Alexandria database"}, "values": {"refractive_index_at_long_wavelengths": 2.36, "electronic_permittivity": 5.57, "refractive_index_at_589_nm": 2.53, "refractive_index_at_589_nm_by_polarisation": {"at 9° from c": 2.51, "along b": 2.53, "nearly perpendicular to the bc plane": 2.55}, "birefringence_at_long_wavelengths": 0.031, "birefringence_at_589_nm": 0.04, "abbe_number": 9.5, "onset_of_direct_absorption_at_1_per_μm_eV": 2.97, "onset_above_band_gap_eV": 0.21, "onset_of_direct_absorption_at_10_per_μm_eV": 3.44, "direct_absorption_at_589_nm_per_μm": 0, "efficiency_of_an_ideal_solar_cell_0.5_μm_thick_by_direct_absorption_percent": 4.7}, "ground_state": {"method": "r²SCAN+rVV10", "program": "dft", "energy_above_hull_meV_per_atom": 96, "magnetic_order": "none"}, "notes_on_the_results": {"notes": ["Every transition is moved up by 0.45 eV, which makes the least direct gap 2.76 eV, as in HSE06. That is also its band gap.", "The transition across r²SCAN+rVV10's least direct gap, at the zone-boundary point k = (0.5, 0, 0), is forbidden or nearly so: its Kane energy 2|p|²/m is under 0.01 eV. The first transition at that point whose mean Kane energy is 1 eV or more lies 0.86 eV higher.", "Some polarisation reaches 1 per μm at 2.87 eV, and at 3.35 eV all of them do, a spread of 0.48 eV. The first polarisation lies along b and the last at 35° from a, 90° apart.", "Up to 10 eV, the mean ε₂, smoothed by 0.1 eV, has peaks of 7.6 at 4.0 eV, 6.5 at 6.2 eV and 6.4 at 7.2 eV.", "Sunlight (AM1.5G) offers 3.4 mA/cm² above the band gap of 2.76 eV, of which a film 500 nm thick on a mirror, with no reflection at its front, absorbs 2.1. With only the radiative loss of a perfect absorber with that gap, a film's efficiency would be 4.7%.", "The remaining notes are on the crystal's structure and ground state.", "Another structure of this formula, one built by analogy with a form of Ba₂ZrS₄, in space group I4/mmm, lies 49 meV per atom below the crystal."]}, "run_times": {"this_property": ["HSE06 single point with band energies (14 atoms, 24 k-points, bands at 3 k-points): 34 s on 16 vCPUs (AMD EPYC).", "r²SCAN+rVV10 single point with independent-particle optics (14 atoms, 36 k-points, 18-point k-mesh for the optics, 206 bands, k·p interpolation between the k-points): 78 s on 4 vCPUs (AMD EPYC).", "r²SCAN+rVV10 single point with independent-particle optics (14 atoms, 36 k-points, 1 k-point for the optics, 58 empty bands): 40 s on 4 vCPUs (AMD EPYC).", "Together these used 17 vCPU-minutes."]}}